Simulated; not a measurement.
{"material": "amorphous AlGaO₃ on GaN", "family": "amorphous insulators on GaN and silicon carbide", "design": {"channel": "GaN", "host": "Ga", "guest": "Al", "share": 0.5, "nitrogen": 0}, "what": "one periodic stack of amorphous AlGaO₃ and GaN(0001), with two interfaces", "formula": "Al26Ga146H18N120O87", "method": "Quenched from the melt with the learned potential PET-MAD, and partly relaxed in r²SCAN with the channel's inner planes held. The barriers use this stack's line-up, HSE06 edges for the channel, and dielectric-dependent PBE0 edges for the vibrating glass. The channel is two mirrored halves, whose backs are capped with hydrogen and face each other across a gap.", "check_against_measurements": {"summary": "Barriers for holes were compared with 18 photoemission values from three groups, mostly of simple oxides on GaN. A change of insulator within one group's values was 0.63 eV off, against 1.03 eV for predicting no change, but among the metal oxides alone it was hardly better than predicting no change. Barriers for electrons failed the same check (1.6 eV off, no better than no change), and oxynitrides, the interface's own dipole and the other properties are unchecked.", "properties": {"barrier for holes": {"bar": "missed, with an error in a change of 0.63 eV, where 0.5 was allowed and predicting no change gives 1.03", "least_change_taken_as_resolved": "0.65 eV"}}, "failed": {"barrier for electrons": "an error in a change of 1.63 eV, against a bar of 0.50 and 1.60 for predicting no change"}}, "caveats": ["The hybrid's gaps of these glasses can miss those of real films by about 2 eV either way. Silica's is 9.9 eV against a measured 8.9 (Afanas'ev and Stesmans, 2000), and MgO's barriers on GaN are 2.3 eV for holes and 0.1 for electrons, against a measured 1.2 and 2.8 (Supardan and colleagues, 2019)."], "caution": "Some of these results are doubtful; see the notes after them.", "against_photoemission": "This very pair wasn't compared. In the check's Al₂O₃ on GaN, the insulator's conduction edge over the channel's valence edge is 0.13 eV above the median of 3 series of measurements (whose values span 0.8 eV), and the barrier for holes is within 0.1 eV of the median of 2 series of measurements (whose values span 0.8 eV). In the check's Al₀.₆₄Ti₀.₃₆O₁.₆₈ on GaN, the insulator's conduction edge over the channel's valence edge is 1.55 eV above one group's measured value, and the barrier for holes is 0.66 eV above one group's measured value. In the check's Ga₂O₃ on GaN, the insulator's conduction edge over the channel's valence edge is 0.38 eV below one group's measured value, and the barrier for holes is within 0.1 eV of one group's measured value. This design may miss by another amount.", "quench_ps": 13.8, "barriers_ev": {"electrons": 1.062, "holes": 1.611}, "r2scan_gap_at_one_k_point_ev": 2.159, "largest_force_left_ev_angstrom": 0.061, "structure_from_learned_potential": {"lattice_angstrom": [[9.567, 5.524, 0.0], [-9.567, 5.524, 0.0], [0.0, 0.0, 47.788]], "sites_fractional": [["Ga", 0.0093, 0.5065, 0.5887], ["Ga", 0.1696, 0.8367, 0.5858], ["Ga", 0.0093, 0.0059, 0.5874], ["Ga", 0.1722, 0.3364, 0.5858], ["Ga", 0.3358, 0.6667, 0.5849], ["Ga", 0.3432, 0.1726, 0.5867], ["Ga", 0.5052, 0.5022, 0.5873], ["Ga", 0.6649, 0.8369, 0.5874], ["Ga", 0.5026, 0.0041, 0.5843], ["Ga", 0.6779, 0.336, 0.5879], ["Ga", 0.8383, 0.6772, 0.5883], ["Ga", 0.8419, 0.1718, 0.5891], ["N", 0.1702, 0.6705, 0.5734], ["N", 0.3349, 0.0027, 0.5725], ["N", 0.1753, 0.1715, 0.5731], ["N", 0.3387, 0.501, 0.5727], ["N", 0.5009, 0.8352, 0.5729], ["N", 0.5112, 0.338, 0.5742], ["N", 0.67, 0.6718, 0.5745], ["N", 0.8375, 0.0015, 0.5752], ["N", 0.6758, 0.1696, 0.5733], ["N", 0.8407, 0.5084, 0.5756], ["N", 0.0035, 0.8386, 0.5732], ["N", 0.0059, 0.3397, 0.5738], ["Ga", 0.1664, 0.6667, 0.5326], ["Ga", 0.333, 0.0002, 0.5322], ["Ga", 0.1678, 0.1671, 0.5326], ["Ga", 0.334, 0.4995, 0.5323], ["Ga", 0.5004, 0.8334, 0.5323], ["Ga", 0.5017, 0.3339, 0.5331], ["Ga", 0.6673, 0.6674, 0.5333], ["Ga", 0.834, 0.0005, 0.5336], ["Ga", 0.6688, 0.1678, 0.5328], ["Ga", 0.8345, 0.5014, 0.5338], ["Ga", 1.0, 0.8341, 0.5327], ["Ga", 0.0004, 0.3342, 0.5331], ["N", 0.0, 0.5, 0.5194], ["N", 0.1667, 0.8333, 0.5194], ["N", 0.0, 0.0, 0.5194], ["N", 0.1667, 0.3333, 0.5194], ["N", 0.3333, 0.6667, 0.5194], ["N", 0.3333, 0.1667, 0.5194], ["N", 0.5, 0.5, 0.5194], ["N", 0.6667, 0.8333, 0.5194], ["N", 0.5, 0.0, 0.5194], ["N", 0.6667, 0.3333, 0.5194], ["N", 0.8333, 0.6667, 0.5194], ["N", 0.8333, 0.1667, 0.5194], ["Ga", 0.0, 0.5, 0.4784], ["Ga", 0.1667, 0.8333, 0.4784], ["Ga", 0.0, 0.0, 0.4784], ["Ga", 0.1667, 0.3333, 0.4784], ["Ga", 0.3333, 0.6667, 0.4784], ["Ga", 0.3333, 0.1667, 0.4784], ["Ga", 0.5, 0.5, 0.4784], ["Ga", 0.6667, 0.8333, 0.4784], ["Ga", 0.5, 0.0, 0.4784], ["Ga", 0.6667, 0.3333, 0.4784], ["Ga", 0.8333, 0.6667, 0.4784], ["Ga", 0.8333, 0.1667, 0.4784], ["N", 0.1667, 0.6667, 0.465], ["N", 0.3333, 1.0, 0.465], ["N", 0.1667, 0.1667, 0.465], ["N", 0.3333, 0.5, 0.465], ["N", 0.5, 0.8333, 0.465], ["N", 0.5, 0.3333, 0.465], ["N", 0.6667, 0.6667, 0.465], ["N", 0.8333, 1.0, 0.465], ["N", 0.6667, 0.1667, 0.465], ["N", 0.8333, 0.5, 0.465], ["N", 0.0, 0.8333, 0.465], ["N", 1.0, 0.3333, 0.465], ["Ga", 0.1667, 0.6667, 0.4241], ["Ga", 0.3333, 1.0, 0.4241], ["Ga", 0.1667, 0.1667, 0.4241], ["Ga", 0.3333, 0.5, 0.4241], ["Ga", 0.5, 0.8333, 0.4241], ["Ga", 0.5, 0.3333, 0.4241], ["Ga", 0.6667, 0.6667, 0.4241], ["Ga", 0.8333, 1.0, 0.4241], ["Ga", 0.6667, 0.1667, 0.4241], ["Ga", 0.8333, 0.5, 0.4241], ["Ga", 0.0, 0.8333, 0.4241], ["Ga", 1.0, 0.3333, 0.4241], ["N", 0.0, 0.5, 0.4107], ["N", 0.1667, 0.8333, 0.4107], ["N", 0.0, 0.0, 0.4107], ["N", 0.1667, 0.3333, 0.4107], ["N", 0.3333, 0.6667, 0.4107], ["N", 0.3333, 0.1667, 0.4107], ["N", 0.5, 0.5, 0.4107], ["N", 0.6667, 0.8333, 0.4107], ["N", 0.5, 0.0, 0.4107], ["N", 0.6667, 0.3333, 0.4107], ["N", 0.8333, 0.6667, 0.4107], ["N", 0.8333, 0.1667, 0.4107], ["Ga", 0.0, 0.5, 0.3697], ["Ga", 0.1667, 0.8333, 0.3697], ["Ga", 0.0, 0.0, 0.3697], ["Ga", 0.1667, 0.3333, 0.3697], ["Ga", 0.3333, 0.6667, 0.3697], ["Ga", 0.3333, 0.1667, 0.3697], ["Ga", 0.5, 0.5, 0.3697], ["Ga", 0.6667, 0.8333, 0.3697], ["Ga", 0.5, 0.0, 0.3697], ["Ga", 0.6667, 0.3333, 0.3697], ["Ga", 0.8333, 0.6667, 0.3697], ["Ga", 0.8333, 0.1667, 0.3697], ["N", 0.1667, 0.6667, 0.3563], ["N", 0.3333, 1.0, 0.3563], ["N", 0.1667, 0.1667, 0.3563], ["N", 0.3333, 0.5, 0.3563], ["N", 0.5, 0.8333, 0.3563], ["N", 0.5, 0.3333, 0.3563], ["N", 0.6667, 0.6667, 0.3563], ["N", 0.8333, 1.0, 0.3563], ["N", 0.6667, 0.1667, 0.3563], ["N", 0.8333, 0.5, 0.3563], ["N", 0.0, 0.8333, 0.3563], ["N", 1.0, 0.3333, 0.3563], ["H", 0.3333, 1.0, 0.335], ["H", 0.1667, 0.1667, 0.335], ["H", 0.3333, 0.5, 0.335], ["H", 0.5, 0.8333, 0.335], ["H", 0.6667, 0.6667, 0.335], ["H", 0.6667, 0.1667, 0.335], ["H", 0.8333, 0.5, 0.335], ["H", 0.0, 0.8333, 0.335], ["H", 1.0, 0.3333, 0.335], ["Ga", 0.0013, 0.4974, 0.0002], ["Ga", 0.1672, 0.8307, 0.0025], ["Ga", 0.9944, 0.9901, 0.9969], ["Ga", 0.1773, 0.3324, 0.9959], ["Ga", 0.3339, 0.6626, 0.9978], ["Ga", 0.3335, 0.1642, 0.0026], ["Ga", 0.5084, 0.5009, 0.0014], ["Ga", 0.6647, 0.8293, 0.9991], ["Ga", 0.5016, 0.9975, 0.0017], ["Ga", 0.6662, 0.3273, 0.003], ["Ga", 0.8357, 0.664, 0.0023], ["Ga", 0.8333, 0.1614, 0.998], ["N", 0.168, 0.6629, 0.0134], ["N", 0.3339, 0.9981, 0.0144], ["N", 0.1623, 0.1618, 0.0116], ["N", 0.3372, 0.4986, 0.0122], ["N", 0.4957, 0.8284, 0.0132], ["N", 0.5004, 0.3304, 0.0148], ["N", 0.6708, 0.6666, 0.0145], ["N", 0.8324, 0.9955, 0.0125], ["N", 0.6686, 0.1621, 0.0147], ["N", 0.8349, 0.4957, 0.0145], ["N", 0.0018, 0.8311, 0.0142], ["N", 0.0072, 0.331, 0.0104], ["Ga", 0.1673, 0.6659, 0.0542], ["Ga", 0.3338, 0.9998, 0.055], ["Ga", 0.1646, 0.166, 0.0533], ["Ga", 0.3331, 0.4998, 0.0535], ["Ga", 0.4992, 0.832, 0.054], ["Ga", 0.5002, 0.3334, 0.0552], ["Ga", 0.6672, 0.6673, 0.0547], ["Ga", 0.8332, 0.9992, 0.0533], ["Ga", 0.6675, 0.1657, 0.0548], ["Ga", 0.8341, 0.4999, 0.0549], ["Ga", 0.0003, 0.834, 0.0546], ["Ga", 0.0012, 0.3325, 0.0529], ["N", 0.0, 0.5, 0.0677], ["N", 0.1667, 0.8333, 0.0677], ["N", 0.0, 0.0, 0.0677], ["N", 0.1667, 0.3333, 0.0677], ["N", 0.3333, 0.6667, 0.0677], ["N", 0.3333, 0.1667, 0.0677], ["N", 0.5, 0.5, 0.0677], ["N", 0.6667, 0.8333, 0.0677], ["N", 0.5, 0.0, 0.0677], ["N", 0.6667, 0.3333, 0.0677], ["N", 0.8333, 0.6667, 0.0677], ["N", 0.8333, 0.1667, 0.0677], ["Ga", 0.0, 0.5, 0.1087], ["Ga", 0.1667, 0.8333, 0.1087], ["Ga", 0.0, 0.0, 0.1087], ["Ga", 0.1667, 0.3333, 0.1087], ["Ga", 0.3333, 0.6667, 0.1087], ["Ga", 0.3333, 0.1667, 0.1087], ["Ga", 0.5, 0.5, 0.1087], ["Ga", 0.6667, 0.8333, 0.1087], ["Ga", 0.5, 0.0, 0.1087], ["Ga", 0.6667, 0.3333, 0.1087], ["Ga", 0.8333, 0.6667, 0.1087], ["Ga", 0.8333, 0.1667, 0.1087], ["N", 0.1667, 0.6667, 0.1221], ["N", 0.3333, 1.0, 0.1221], ["N", 0.1667, 0.1667, 0.1221], ["N", 0.3333, 0.5, 0.1221], ["N", 0.5, 0.8333, 0.1221], ["N", 0.5, 0.3333, 0.1221], ["N", 0.6667, 0.6667, 0.1221], ["N", 0.8333, 1.0, 0.1221], ["N", 0.6667, 0.1667, 0.1221], ["N", 0.8333, 0.5, 0.1221], ["N", 0.0, 0.8333, 0.1221], ["N", 1.0, 0.3333, 0.1221], ["Ga", 0.1667, 0.6667, 0.163], ["Ga", 0.3333, 1.0, 0.163], ["Ga", 0.1667, 0.1667, 0.163], ["Ga", 0.3333, 0.5, 0.163], ["Ga", 0.5, 0.8333, 0.163], ["Ga", 0.5, 0.3333, 0.163], ["Ga", 0.6667, 0.6667, 0.163], ["Ga", 0.8333, 1.0, 0.163], ["Ga", 0.6667, 0.1667, 0.163], ["Ga", 0.8333, 0.5, 0.163], ["Ga", 0.0, 0.8333, 0.163], ["Ga", 1.0, 0.3333, 0.163], ["N", 0.0, 0.5, 0.1764], ["N", 0.1667, 0.8333, 0.1764], ["N", 0.0, 0.0, 0.1764], ["N", 0.1667, 0.3333, 0.1764], ["N", 0.3333, 0.6667, 0.1764], ["N", 0.3333, 0.1667, 0.1764], ["N", 0.5, 0.5, 0.1764], ["N", 0.6667, 0.8333, 0.1764], ["N", 0.5, 0.0, 0.1764], ["N", 0.6667, 0.3333, 0.1764], ["N", 0.8333, 0.6667, 0.1764], ["N", 0.8333, 0.1667, 0.1764], ["Ga", 0.0, 0.5, 0.2174], ["Ga", 0.1667, 0.8333, 0.2174], ["Ga", 0.0, 0.0, 0.2174], ["Ga", 0.1667, 0.3333, 0.2174], ["Ga", 0.3333, 0.6667, 0.2174], ["Ga", 0.3333, 0.1667, 0.2174], ["Ga", 0.5, 0.5, 0.2174], ["Ga", 0.6667, 0.8333, 0.2174], ["Ga", 0.5, 0.0, 0.2174], ["Ga", 0.6667, 0.3333, 0.2174], ["Ga", 0.8333, 0.6667, 0.2174], ["Ga", 0.8333, 0.1667, 0.2174], ["N", 0.1667, 0.6667, 0.2308], ["N", 0.3333, 1.0, 0.2308], ["N", 0.1667, 0.1667, 0.2308], ["N", 0.3333, 0.5, 0.2308], ["N", 0.5, 0.8333, 0.2308], ["N", 0.5, 0.3333, 0.2308], ["N", 0.6667, 0.6667, 0.2308], ["N", 0.8333, 1.0, 0.2308], ["N", 0.6667, 0.1667, 0.2308], ["N", 0.8333, 0.5, 0.2308], ["N", 0.0, 0.8333, 0.2308], ["N", 1.0, 0.3333, 0.2308], ["H", 0.3333, 1.0, 0.2521], ["H", 0.1667, 0.1667, 0.2521], ["H", 0.3333, 0.5, 0.2521], ["H", 0.5, 0.8333, 0.2521], ["H", 0.6667, 0.6667, 0.2521], ["H", 0.6667, 0.1667, 0.2521], ["H", 0.8333, 0.5, 0.2521], ["H", 0.0, 0.8333, 0.2521], ["H", 1.0, 0.3333, 0.2521], ["Ga", 0.3411, 0.4853, 0.6396], ["O", 0.0583, 0.0499, 0.6255], ["O", 0.6067, 0.7845, 0.9636], ["O", 0.2856, 0.7891, 0.773], ["O", 0.2879, 0.6627, 0.7263], ["O", 0.6526, 0.4966, 0.8771], ["O", 0.6039, 0.1761, 0.7191], ["O", 0.9894, 0.5239, 0.961], ["Al", 0.1031, 0.551, 0.8847], ["O", 0.9915, 0.7579, 0.9152], ["Ga", 0.2862, 0.247, 0.7971], ["Ga", 0.4679, 0.1826, 0.6977], ["O", 0.8042, 0.8974, 0.6701], ["Ga", 0.7317, 0.0878, 0.8359], ["O", 0.1358, 0.9021, 0.7626], ["Ga", 0.1664, 0.8498, 0.8917], ["Ga", 0.4721, 0.0354, 0.8867], ["O", 0.2494, 0.3791, 0.8106], ["O", 0.3602, 0.0433, 0.67], ["O", 0.6531, 0.6146, 0.8079], ["O", 0.8383, 0.1149, 0.7192], ["O", 0.8971, 0.5516, 0.8115], ["Ga", 0.7471, 0.1805, 0.6954], ["Ga", 0.7797, 0.36, 0.7961], ["O", 0.8705, 0.9861, 0.7681], ["Al", 0.2811, 0.502, 0.8363], ["O", 0.3317, 0.869, 0.8691], ["Ga", 0.5525, 0.9171, 0.6477], ["O", 0.4616, 0.3335, 0.9131], ["O", 0.3181, 0.9965, 0.9117], ["Al", 0.8981, 0.797, 0.9401], ["O", 0.9081, 0.1285, 0.8291], ["Al", 0.0289, 0.1848, 0.6403], ["O", 0.6747, 0.9054, 0.8142], ["O", 0.5807, 0.9508, 0.7493], ["O", 0.2641, 0.9067, 0.7191], ["Ga", 0.1484, 0.6738, 0.945], ["O", 0.2572, 0.5103, 0.6721], ["O", 0.9748, 0.5982, 0.8698], ["O", 0.394, 0.8066, 0.6687], ["Al", 0.6914, 0.4899, 0.6791], ["O", 0.4271, 0.3956, 0.7676], ["O", 0.0905, 0.9166, 0.8673], ["O", 0.0418, 0.1535, 0.6764], ["O", 0.5004, 0.0115, 0.6223], ["O", 0.2315, 0.0588, 0.8118], ["O", 0.4348, 0.9868, 0.8173], ["O", 0.9287, 0.8517, 0.815], ["O", 0.8572, 0.7237, 0.7636], ["O", 0.5718, 0.3112, 0.6711], ["Al", 0.8351, 0.6753, 0.7999], ["Al", 0.7417, 0.9584, 0.7411], ["O", 0.1484, 0.8357, 0.6243], ["O", 0.1814, 0.332, 0.6254], ["O", 0.8117, 0.1511, 0.9606], ["Al", 0.3934, 0.3299, 0.9466], ["O", 0.8869, 0.1906, 0.6262], ["O", 0.2742, 0.6221, 0.9597], ["Al", 0.4346, 0.8619, 0.8421], ["O", 0.8507, 0.5502, 0.6622], ["Ga", 0.4219, 0.7678, 0.7548], ["Ga", 0.834, 0.6165, 0.8937], ["Ga", 0.5578, 0.7202, 0.8059], ["O", 0.0117, 0.0076, 0.7194], ["O", 0.7162, 0.4622, 0.7736], ["Ga", 0.5092, 0.1751, 0.8305], ["Al", 0.9974, 0.7219, 0.6497], ["Al", 0.8258, 0.5706, 0.7446], ["O", 0.5001, 0.5061, 0.6256], ["O", 0.0616, 0.8935, 0.6684], ["O", 0.4982, 0.0204, 0.963], ["O", 0.6892, 0.3296, 0.9645], ["Al", 0.0218, 0.1797, 0.713], ["Al", 0.1006, 0.9205, 0.8321], ["Ga", 0.2542, 0.4872, 0.9321], ["Al", 0.2704, 0.0546, 0.744], ["O", 0.0174, 0.5214, 0.628], ["O", 0.3436, 0.1984, 0.7189], ["Al", 0.2873, 0.8687, 0.6845], ["O", 0.7455, 0.7123, 0.9182], ["O", 0.2074, 0.1677, 0.761], ["Ga", 0.3364, 0.0083, 0.9487], ["Al", 0.6087, 0.3271, 0.8968], ["O", 0.3189, 0.6316, 0.6229], ["Al", 0.8618, 0.401, 0.6474], ["O", 0.8824, 0.3306, 0.6783], ["O", 0.4109, 0.6957, 0.8295], ["O", 0.99, 0.5971, 0.7385], ["O", 0.1169, 0.4372, 0.9074], ["O", 0.1319, 0.7127, 0.6722], ["Ga", 0.6678, 0.1611, 0.9471], ["Al", 0.533, 0.1666, 0.6434], ["Ga", 0.2183, 0.6381, 0.6525], ["O", 0.3669, 0.1604, 0.6251], ["Ga", 0.8643, 0.9793, 0.8072], ["O", 0.411, 0.0721, 0.7658], ["O", 0.3538, 0.464, 0.8637], ["O", 0.1442, 0.5421, 0.8475], ["Al", 0.5811, 0.1122, 0.7546], ["O", 0.6104, 0.1705, 0.9118], ["O", 0.7797, 0.4513, 0.9149], ["O", 0.6977, 0.3099, 0.6262], ["O", 0.6275, 0.8247, 0.6267], ["O", 0.4368, 0.565, 0.9176], ["O", 0.7379, 0.2222, 0.7715], ["Ga", 0.7194, 0.7483, 0.6475], ["Al", 0.9681, 0.9656, 0.6828], ["Ga", 0.4789, 0.4784, 0.8873], ["O", 0.1849, 0.6982, 0.9078], ["O", 0.1923, 0.8402, 0.9633], ["O", 0.3483, 0.1692, 0.9633], ["O", 0.9698, 0.9436, 0.9604], ["O", 0.5909, 0.9883, 0.8612], ["O", 0.7084, 0.5293, 0.7163], ["Al", 0.2848, 0.9322, 0.7931], ["O", 0.6234, 0.0857, 0.6669], ["Al", 0.5637, 0.45, 0.7896], ["O", 0.4217, 0.4971, 0.7171], ["Ga", 0.1639, 0.741, 0.7419], ["Ga", 0.2024, 0.0128, 0.6411], ["Al", 0.274, 0.5137, 0.7092], ["Ga", 0.5913, 0.6507, 0.941], ["Ga", 0.6069, 0.631, 0.7131], ["O", 0.7009, 0.8039, 0.7251], ["O", 0.2427, 0.3471, 0.9568], ["O", 0.5279, 0.4834, 0.9632], ["Ga", 0.9775, 0.9124, 0.7543], ["Al", 0.0461, 0.6229, 0.8346], ["O", 0.1667, 0.3383, 0.7236], ["O", 0.8525, 0.7244, 0.6266], ["O", 0.8328, 0.6452, 0.9636], ["O", 0.1444, 0.7928, 0.8197], ["Al", 0.3198, 0.3276, 0.7386], ["O", 0.7065, 0.2428, 0.8276], ["O", 0.4826, 0.3021, 0.8115], ["O", 0.6265, 0.607, 0.6739], ["O", 0.506, 0.2002, 0.8682], ["Al", 0.8199, 0.4878, 0.9501], ["O", 0.4991, 0.6782, 0.7707]]}, "structure_after_r2scan": {"lattice_angstrom": [[9.567, 5.524, 0.0], [-9.567, 5.524, 0.0], [0.0, 0.0, 47.788]], "sites_fractional": [["Ga", 0.0046, 0.5046, 0.589], ["Ga", 0.1658, 0.8355, 0.5862], ["Ga", 0.0056, 0.0046, 0.5874], ["Ga", 0.1693, 0.3352, 0.5861], ["Ga", 0.3322, 0.6661, 0.5851], ["Ga", 0.3393, 0.171, 0.5869], ["Ga", 0.502, 0.5027, 0.5871], ["Ga", 0.6614, 0.8365, 0.5876], ["Ga", 0.4993, 0.0029, 0.5845], ["Ga", 0.674, 0.3348, 0.5881], ["Ga", 0.8344, 0.6762, 0.5881], ["Ga", 0.8387, 0.1703, 0.5888], ["N", 0.1663, 0.6691, 0.5736], ["N", 0.3316, 0.0015, 0.5726], ["N", 0.1723, 0.1707, 0.5731], ["N", 0.3351, 0.5003, 0.5728], ["N", 0.4975, 0.8343, 0.5729], ["N", 0.5076, 0.3374, 0.5745], ["N", 0.6669, 0.6718, 0.5743], ["N", 0.8344, 0.0001, 0.575], ["N", 0.6726, 0.1689, 0.5735], ["N", 0.8371, 0.507, 0.5756], ["N", 0.0003, 0.8376, 0.5732], ["N", 0.0036, 0.3392, 0.574], ["Ga", 0.1659, 0.6666, 0.5328], ["Ga", 0.3325, 0.0001, 0.5323], ["Ga", 0.1676, 0.1671, 0.5327], ["Ga", 0.3335, 0.4994, 0.5324], ["Ga", 0.5, 0.8334, 0.5323], ["Ga", 0.5013, 0.3338, 0.5333], ["Ga", 0.667, 0.6676, 0.5332], ["Ga", 0.8336, 0.0002, 0.5336], ["Ga", 0.6685, 0.1676, 0.5329], ["Ga", 0.8341, 0.5012, 0.5338], ["Ga", 0.9997, 0.834, 0.5328], ["Ga", 0.0003, 0.3344, 0.5332], ["N", 0.0, 0.5, 0.5194], ["N", 0.1667, 0.8333, 0.5194], ["N", 0.0, 0.0, 0.5194], ["N", 0.1667, 0.3333, 0.5194], ["N", 0.3333, 0.6667, 0.5194], ["N", 0.3333, 0.1667, 0.5194], ["N", 0.5, 0.5, 0.5194], ["N", 0.6667, 0.8333, 0.5194], ["N", 0.5, 0.0, 0.5194], ["N", 0.6667, 0.3333, 0.5194], ["N", 0.8333, 0.6667, 0.5194], ["N", 0.8333, 0.1667, 0.5194], ["Ga", 0.0, 0.5, 0.4784], ["Ga", 0.1667, 0.8333, 0.4784], ["Ga", 0.0, 0.0, 0.4784], ["Ga", 0.1667, 0.3333, 0.4784], ["Ga", 0.3333, 0.6667, 0.4784], ["Ga", 0.3333, 0.1667, 0.4784], ["Ga", 0.5, 0.5, 0.4784], ["Ga", 0.6667, 0.8333, 0.4784], ["Ga", 0.5, 0.0, 0.4784], ["Ga", 0.6667, 0.3333, 0.4784], ["Ga", 0.8333, 0.6667, 0.4784], ["Ga", 0.8333, 0.1667, 0.4784], ["N", 0.1667, 0.6667, 0.465], ["N", 0.3333, 1.0, 0.465], ["N", 0.1667, 0.1667, 0.465], ["N", 0.3333, 0.5, 0.465], ["N", 0.5, 0.8333, 0.465], ["N", 0.5, 0.3333, 0.465], ["N", 0.6667, 0.6667, 0.465], ["N", 0.8333, 1.0, 0.465], ["N", 0.6667, 0.1667, 0.465], ["N", 0.8333, 0.5, 0.465], ["N", 0.0, 0.8333, 0.465], ["N", 1.0, 0.3333, 0.465], ["Ga", 0.1667, 0.6667, 0.4241], ["Ga", 0.3333, 1.0, 0.4241], ["Ga", 0.1667, 0.1667, 0.4241], ["Ga", 0.3333, 0.5, 0.4241], ["Ga", 0.5, 0.8333, 0.4241], ["Ga", 0.5, 0.3333, 0.4241], ["Ga", 0.6667, 0.6667, 0.4241], ["Ga", 0.8333, 1.0, 0.4241], ["Ga", 0.6667, 0.1667, 0.4241], ["Ga", 0.8333, 0.5, 0.4241], ["Ga", 0.0, 0.8333, 0.4241], ["Ga", 1.0, 0.3333, 0.4241], ["N", 0.0, 0.5, 0.4107], ["N", 0.1667, 0.8333, 0.4107], ["N", 0.0, 0.0, 0.4107], ["N", 0.1667, 0.3333, 0.4107], ["N", 0.3333, 0.6667, 0.4107], ["N", 0.3333, 0.1667, 0.4107], ["N", 0.5, 0.5, 0.4107], ["N", 0.6667, 0.8333, 0.4107], ["N", 0.5, 0.0, 0.4107], ["N", 0.6667, 0.3333, 0.4107], ["N", 0.8333, 0.6667, 0.4107], ["N", 0.8333, 0.1667, 0.4107], ["Ga", 0.0, 0.5, 0.3697], ["Ga", 0.1667, 0.8333, 0.3697], ["Ga", 0.0, 0.0, 0.3697], ["Ga", 0.1667, 0.3333, 0.3697], ["Ga", 0.3333, 0.6667, 0.3697], ["Ga", 0.3333, 0.1667, 0.3697], ["Ga", 0.5, 0.5, 0.3697], ["Ga", 0.6667, 0.8333, 0.3697], ["Ga", 0.5, 0.0, 0.3697], ["Ga", 0.6667, 0.3333, 0.3697], ["Ga", 0.8333, 0.6667, 0.3697], ["Ga", 0.8333, 0.1667, 0.3697], ["N", 0.1667, 0.6667, 0.3563], ["N", 0.3333, 1.0, 0.3563], ["N", 0.1667, 0.1667, 0.3563], ["N", 0.3333, 0.5, 0.3563], ["N", 0.5, 0.8333, 0.3563], ["N", 0.5, 0.3333, 0.3563], ["N", 0.6667, 0.6667, 0.3563], ["N", 0.8333, 1.0, 0.3563], ["N", 0.6667, 0.1667, 0.3563], ["N", 0.8333, 0.5, 0.3563], ["N", 0.0, 0.8333, 0.3563], ["N", 1.0, 0.3333, 0.3563], ["H", 0.3333, 1.0, 0.335], ["H", 0.1667, 0.1667, 0.335], ["H", 0.3333, 0.5, 0.335], ["H", 0.5, 0.8333, 0.335], ["H", 0.6667, 0.6667, 0.335], ["H", 0.6667, 0.1667, 0.335], ["H", 0.8333, 0.5, 0.335], ["H", 0.0, 0.8333, 0.335], ["H", 1.0, 0.3333, 0.335], ["Ga", 0.998, 0.4981, 0.9999], ["Ga", 0.165, 0.8311, 0.0026], ["Ga", 0.9915, 0.9901, 0.997], ["Ga", 0.1731, 0.332, 0.9962], ["Ga", 0.3293, 0.6616, 0.9977], ["Ga", 0.3311, 0.1649, 0.0026], ["Ga", 0.5052, 0.5009, 0.0013], ["Ga", 0.6613, 0.8291, 0.999], ["Ga", 0.4988, 0.9977, 0.0014], ["Ga", 0.6639, 0.3274, 0.003], ["Ga", 0.8324, 0.6644, 0.0023], ["Ga", 0.8301, 0.1614, 0.9976], ["N", 0.165, 0.6629, 0.0135], ["N", 0.3319, 0.9988, 0.0144], ["N", 0.1599, 0.1619, 0.0117], ["N", 0.3342, 0.4985, 0.0122], ["N", 0.4925, 0.8283, 0.013], ["N", 0.4984, 0.3311, 0.0147], ["N", 0.6675, 0.6666, 0.0145], ["N", 0.8296, 0.996, 0.0124], ["N", 0.6661, 0.1621, 0.0145], ["N", 0.8323, 0.4962, 0.0145], ["N", 0.9993, 0.8309, 0.0142], ["N", 0.0037, 0.3313, 0.0103], ["Ga", 0.1669, 0.6658, 0.0542], ["Ga", 0.3337, 1.0, 0.055], ["Ga", 0.1641, 0.166, 0.0534], ["Ga", 0.3328, 0.4999, 0.0535], ["Ga", 0.4988, 0.8321, 0.0539], ["Ga", 0.5001, 0.3335, 0.0551], ["Ga", 0.6668, 0.6673, 0.0547], ["Ga", 0.8328, 0.9994, 0.0532], ["Ga", 0.6672, 0.1656, 0.0547], ["Ga", 0.8338, 0.5, 0.0549], ["Ga", 0.9999, 0.8339, 0.0546], ["Ga", 0.0007, 0.3325, 0.0528], ["N", 0.0, 0.5, 0.0677], ["N", 0.1667, 0.8333, 0.0677], ["N", 0.0, 0.0, 0.0677], ["N", 0.1667, 0.3333, 0.0677], ["N", 0.3333, 0.6667, 0.0677], ["N", 0.3333, 0.1667, 0.0677], ["N", 0.5, 0.5, 0.0677], ["N", 0.6667, 0.8333, 0.0677], ["N", 0.5, 0.0, 0.0677], ["N", 0.6667, 0.3333, 0.0677], ["N", 0.8333, 0.6667, 0.0677], ["N", 0.8333, 0.1667, 0.0677], ["Ga", 0.0, 0.5, 0.1087], ["Ga", 0.1667, 0.8333, 0.1087], ["Ga", 0.0, 0.0, 0.1087], ["Ga", 0.1667, 0.3333, 0.1087], ["Ga", 0.3333, 0.6667, 0.1087], ["Ga", 0.3333, 0.1667, 0.1087], ["Ga", 0.5, 0.5, 0.1087], ["Ga", 0.6667, 0.8333, 0.1087], ["Ga", 0.5, 0.0, 0.1087], ["Ga", 0.6667, 0.3333, 0.1087], ["Ga", 0.8333, 0.6667, 0.1087], ["Ga", 0.8333, 0.1667, 0.1087], ["N", 0.1667, 0.6667, 0.1221], ["N", 0.3333, 1.0, 0.1221], ["N", 0.1667, 0.1667, 0.1221], ["N", 0.3333, 0.5, 0.1221], ["N", 0.5, 0.8333, 0.1221], ["N", 0.5, 0.3333, 0.1221], ["N", 0.6667, 0.6667, 0.1221], ["N", 0.8333, 1.0, 0.1221], ["N", 0.6667, 0.1667, 0.1221], ["N", 0.8333, 0.5, 0.1221], ["N", 0.0, 0.8333, 0.1221], ["N", 1.0, 0.3333, 0.1221], ["Ga", 0.1667, 0.6667, 0.163], ["Ga", 0.3333, 1.0, 0.163], ["Ga", 0.1667, 0.1667, 0.163], ["Ga", 0.3333, 0.5, 0.163], ["Ga", 0.5, 0.8333, 0.163], ["Ga", 0.5, 0.3333, 0.163], ["Ga", 0.6667, 0.6667, 0.163], ["Ga", 0.8333, 1.0, 0.163], ["Ga", 0.6667, 0.1667, 0.163], ["Ga", 0.8333, 0.5, 0.163], ["Ga", 0.0, 0.8333, 0.163], ["Ga", 1.0, 0.3333, 0.163], ["N", 0.0, 0.5, 0.1764], ["N", 0.1667, 0.8333, 0.1764], ["N", 0.0, 0.0, 0.1764], ["N", 0.1667, 0.3333, 0.1764], ["N", 0.3333, 0.6667, 0.1764], ["N", 0.3333, 0.1667, 0.1764], ["N", 0.5, 0.5, 0.1764], ["N", 0.6667, 0.8333, 0.1764], ["N", 0.5, 0.0, 0.1764], ["N", 0.6667, 0.3333, 0.1764], ["N", 0.8333, 0.6667, 0.1764], ["N", 0.8333, 0.1667, 0.1764], ["Ga", 0.0, 0.5, 0.2174], ["Ga", 0.1667, 0.8333, 0.2174], ["Ga", 0.0, 0.0, 0.2174], ["Ga", 0.1667, 0.3333, 0.2174], ["Ga", 0.3333, 0.6667, 0.2174], ["Ga", 0.3333, 0.1667, 0.2174], ["Ga", 0.5, 0.5, 0.2174], ["Ga", 0.6667, 0.8333, 0.2174], ["Ga", 0.5, 0.0, 0.2174], ["Ga", 0.6667, 0.3333, 0.2174], ["Ga", 0.8333, 0.6667, 0.2174], ["Ga", 0.8333, 0.1667, 0.2174], ["N", 0.1667, 0.6667, 0.2308], ["N", 0.3333, 1.0, 0.2308], ["N", 0.1667, 0.1667, 0.2308], ["N", 0.3333, 0.5, 0.2308], ["N", 0.5, 0.8333, 0.2308], ["N", 0.5, 0.3333, 0.2308], ["N", 0.6667, 0.6667, 0.2308], ["N", 0.8333, 1.0, 0.2308], ["N", 0.6667, 0.1667, 0.2308], ["N", 0.8333, 0.5, 0.2308], ["N", 0.0, 0.8333, 0.2308], ["N", 1.0, 0.3333, 0.2308], ["H", 0.3333, 1.0, 0.2521], ["H", 0.1667, 0.1667, 0.2521], ["H", 0.3333, 0.5, 0.2521], ["H", 0.5, 0.8333, 0.2521], ["H", 0.6667, 0.6667, 0.2521], ["H", 0.6667, 0.1667, 0.2521], ["H", 0.8333, 0.5, 0.2521], ["H", 0.0, 0.8333, 0.2521], ["H", 1.0, 0.3333, 0.2521], ["Ga", 0.3354, 0.4876, 0.6402], ["O", 0.0538, 0.0487, 0.6254], ["O", 0.6079, 0.7878, 0.9632], ["O", 0.2638, 0.7849, 0.7733], ["O", 0.2667, 0.6577, 0.7263], ["O", 0.6377, 0.4953, 0.8772], ["O", 0.5828, 0.1708, 0.7194], ["O", 0.9818, 0.5268, 0.961], ["Al", 0.0868, 0.5474, 0.8851], ["O", 0.9819, 0.7544, 0.9162], ["Ga", 0.2633, 0.2413, 0.7972], ["Ga", 0.4478, 0.1772, 0.6977], ["O", 0.7846, 0.8771, 0.6704], ["Ga", 0.7109, 0.083, 0.836], ["O", 0.1136, 0.8975, 0.7626], ["Ga", 0.1512, 0.8482, 0.8919], ["Ga", 0.4568, 0.0344, 0.8867], ["O", 0.2271, 0.3731, 0.8114], ["O", 0.343, 0.0366, 0.6703], ["O", 0.6298, 0.6095, 0.8082], ["O", 0.818, 0.1089, 0.7195], ["O", 0.8753, 0.5468, 0.8123], ["Ga", 0.7287, 0.1786, 0.6962], ["Ga", 0.7573, 0.3558, 0.7967], ["O", 0.8473, 0.9798, 0.7682], ["Al", 0.2613, 0.4991, 0.8366], ["O", 0.311, 0.8704, 0.8686], ["Ga", 0.541, 0.9133, 0.6482], ["O", 0.4474, 0.332, 0.913], ["O", 0.3041, 0.9952, 0.9119], ["Al", 0.8879, 0.7966, 0.9404], ["O", 0.8877, 0.1243, 0.8291], ["Al", 0.0238, 0.1825, 0.6403], ["O", 0.6528, 0.9022, 0.8142], ["O", 0.5582, 0.9463, 0.7496], ["O", 0.2432, 0.9013, 0.7193], ["Ga", 0.1412, 0.6753, 0.9448], ["O", 0.244, 0.5079, 0.6721], ["O", 0.9574, 0.5944, 0.8705], ["O", 0.3803, 0.8037, 0.6688], ["Al", 0.6745, 0.4848, 0.68], ["O", 0.4041, 0.3904, 0.7678], ["O", 0.0641, 0.905, 0.8677], ["O", 0.0218, 0.1445, 0.6764], ["O", 0.4925, 0.009, 0.6224], ["O", 0.2065, 0.0526, 0.8119], ["O", 0.4134, 0.9842, 0.8172], ["O", 0.9054, 0.8459, 0.8154], ["O", 0.8349, 0.7181, 0.7641], ["O", 0.558, 0.3058, 0.6715], ["Al", 0.8118, 0.6693, 0.8004], ["Al", 0.7183, 0.9523, 0.7413], ["O", 0.1385, 0.8326, 0.6246], ["O", 0.1792, 0.33, 0.6258], ["O", 0.8064, 0.1532, 0.9602], ["Al", 0.3825, 0.3287, 0.9466], ["O", 0.8819, 0.1847, 0.6258], ["O", 0.2656, 0.621, 0.9598], ["Al", 0.413, 0.8594, 0.842], ["O", 0.8354, 0.5495, 0.663], ["Ga", 0.3995, 0.763, 0.755], ["Ga", 0.8205, 0.6167, 0.894], ["Ga", 0.5355, 0.7162, 0.8063], ["O", 0.9904, 0.0001, 0.7195], ["O", 0.6942, 0.4587, 0.7744], ["Ga", 0.4889, 0.1714, 0.8307], ["Al", 0.984, 0.7212, 0.6502], ["Al", 0.8044, 0.5652, 0.7454], ["O", 0.4987, 0.5189, 0.6254], ["O", 0.0479, 0.8902, 0.6685], ["O", 0.4934, 0.0218, 0.9627], ["O", 0.684, 0.33, 0.9645], ["Al", 0.0008, 0.1717, 0.7129], ["Al", 0.0771, 0.9146, 0.8324], ["Ga", 0.2412, 0.4849, 0.9322], ["Al", 0.2479, 0.0495, 0.7439], ["O", 0.0057, 0.5176, 0.6285], ["O", 0.3223, 0.1931, 0.7186], ["Al", 0.2718, 0.8625, 0.6851], ["O", 0.7364, 0.7123, 0.9178], ["O", 0.1852, 0.1626, 0.7609], ["Ga", 0.3309, 0.0091, 0.9487], ["Al", 0.5952, 0.3266, 0.8967], ["O", 0.3079, 0.6289, 0.623], ["Al", 0.8496, 0.403, 0.6484], ["O", 0.8652, 0.3281, 0.679], ["O", 0.3888, 0.6929, 0.8298], ["O", 0.9685, 0.5921, 0.7391], ["O", 0.1005, 0.4335, 0.908], ["O", 0.1171, 0.7077, 0.6724], ["Ga", 0.6622, 0.1632, 0.9466], ["Al", 0.5244, 0.1638, 0.6435], ["Ga", 0.2047, 0.635, 0.6524], ["O", 0.3606, 0.1577, 0.6253], ["Ga", 0.8422, 0.974, 0.8074], ["O", 0.3877, 0.0675, 0.7659], ["O", 0.3379, 0.4647, 0.864], ["O", 0.1238, 0.5376, 0.8478], ["Al", 0.5579, 0.1071, 0.755], ["O", 0.598, 0.1709, 0.9118], ["O", 0.7664, 0.4509, 0.9149], ["O", 0.6894, 0.3087, 0.6266], ["O", 0.6173, 0.8232, 0.6265], ["O", 0.4246, 0.5649, 0.9176], ["O", 0.7135, 0.2185, 0.7719], ["Ga", 0.6969, 0.7315, 0.6467], ["Al", 0.9491, 0.9568, 0.6828], ["Ga", 0.4638, 0.4763, 0.8871], ["O", 0.1749, 0.6967, 0.9075], ["O", 0.1897, 0.8412, 0.9636], ["O", 0.3424, 0.1698, 0.9634], ["O", 0.9647, 0.9434, 0.9606], ["O", 0.5699, 0.9846, 0.8613], ["O", 0.6889, 0.5248, 0.7169], ["Al", 0.262, 0.9283, 0.7932], ["O", 0.6093, 0.0822, 0.6673], ["Al", 0.5401, 0.4447, 0.79], ["O", 0.4002, 0.4908, 0.7176], ["Ga", 0.142, 0.7367, 0.7423], ["Ga", 0.194, 0.0094, 0.6416], ["Al", 0.2537, 0.5085, 0.7094], ["Ga", 0.5809, 0.6498, 0.9405], ["Ga", 0.5853, 0.6249, 0.7132], ["O", 0.6759, 0.7978, 0.7253], ["O", 0.2321, 0.3451, 0.9568], ["O", 0.5177, 0.4828, 0.9629], ["Ga", 0.9542, 0.9058, 0.7544], ["Al", 0.0251, 0.6188, 0.8351], ["O", 0.145, 0.332, 0.7233], ["O", 0.8409, 0.7195, 0.6264], ["O", 0.8215, 0.6441, 0.9636], ["O", 0.122, 0.788, 0.8198], ["Al", 0.2982, 0.3217, 0.7386], ["O", 0.6858, 0.2377, 0.8278], ["O", 0.4601, 0.2967, 0.8118], ["O", 0.6022, 0.5949, 0.6743], ["O", 0.4892, 0.1989, 0.8685], ["Al", 0.8119, 0.4889, 0.9499], ["O", 0.4759, 0.6735, 0.7712]]}, "definitions": "The barrier for holes is the channel's valence edge less the insulator's, and that for electrons is the insulator's conduction edge less the channel's. By our own rule, the glass's valence edge passes over one filled level for every 20 anions, which in oxides usually puts it 0.2 to 0.7 eV under the highest, and with nitrogen can put it further. Its conduction edge passes over up to as many empty levels that are spread over fewer than ten atoms.", "notes_on_the_results": {"known_limit": "Against 12 measured cases on GaN and SiC, ten of this method's conduction edges were within about 0.8 eV, as often high as low. MgO's was about 3 eV too low, and that of an oxide of Al and Ti 1.5 eV too high. So a change in the barrier for electrons between insulators was no better than predicting none. "}, "run_times": ["r²SCAN and HSE06 on the channel's crystal (4 atoms): 11 s on 16 vCPUs (Intel Xeon).", "melt, quench and vibrations of the glass with PET-MAD, 6 runs (125 atoms): 2,563 to 3,198 s each on 4 vCPUs (AMD EPYC).", "r²SCAN relaxation of the glass in the DFT code, 6 runs (125 atoms): 83 to 258 s each on 16 vCPUs (AMD EPYC).", "levels of the glass in the DFT code, once with HSE06 and twice with dielectric-dependent PBE0, 6 runs (125 atoms): 264 to 330 s each on 16 vCPUs (AMD EPYC).", "melt and quench of the insulator on the channel with PET-MAD, 10 runs (307 atoms): 721 to 1,979 s each on 16 vCPUs (AMD EPYC, Intel Xeon).", "r²SCAN relaxation of the stack in the DFT code, 10 runs (397 atoms): 374 to 680 s each on 16 vCPUs (AMD EPYC, Intel Xeon)."]}